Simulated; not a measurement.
{"formula": "TlCu2RuCl8", "space_group": "P-1", "property": "electric field gradients and quadrupole couplings", "method": {"name": "r²SCAN+U+rVV10 (U = 3 eV on Cu)", "program": "dft", "known_error": "In our tests on 74 crystals, none a known magnet or with a U, 83 quadrupole couplings lay typically 10% from the measured ones, but small ones can be far off, and in four salts with nearly degenerate d orbitals Fe's Mössbauer splittings were mostly 1.6 to 3 times too large."}, "notes": ["The gradients are for atoms at rest. Vzz is the tensor's principal value of largest size. A coupling is the size of eQVzz/h, for the isotope's tabulated quadrupole moment Q (Stone, IAEA, INDC(NDS)-0833, 2021). A site's number counts its element's sites in the structure's order.", "Spin–orbit coupling is left out, which can move the gradients at and beside Tl. In our tests it moved some heavy elements' by next to nothing, and Bi's in Bi₂Se₃ by over half.", "We haven't compared a gradient at Tl with measurement, so the known error doesn't cover it.", "The gradients are those of the magnetic state, whose order, uneven filling of the orbitals or slight distortion can give a site a gradient or an asymmetry that the structure's symmetry forbids. Where it makes a site's atoms differ, the largest is given. An NQR line leaves out the hyperfine field of that order, which would split it.", "The remaining notes are on the crystal's structure and ground state.", "The magnetic orders were compared without spin–orbit coupling, which is strong on Ru, and can change which is lowest.", "r²SCAN+U+rVV10 can choose the wrong magnetic order, or give one to a crystal that really has none."], "caution": "Some of these results are doubtful; see the notes after them.", "values": {"sites": {"Tl": {"Vzz_1e21_V_per_m2": -10.8, "asymmetry": 0.26}, "Cu": {"Vzz_1e21_V_per_m2": -5.74, "asymmetry": 0.32, "Vzz_axis": "at 74° to its shortest bond (to Cl)", "isotope": "63Cu", "quadrupole_coupling_size_MHz": 30.6, "highest_NQR_line_MHz": 15.5}, "Ru": {"Vzz_1e21_V_per_m2": 12.3, "asymmetry": 0.18, "isotope": "101Ru", "quadrupole_coupling_size_MHz": 137, "highest_NQR_line_MHz": 40.9}, "Cl1": {"Vzz_1e21_V_per_m2": 15.9, "asymmetry": 0.34, "isotope": "35Cl", "quadrupole_coupling_size_MHz": 31.4, "highest_NQR_line_MHz": 16.0}, "Cl2": {"Vzz_1e21_V_per_m2": 14.5, "asymmetry": 0.31, "isotope": "35Cl", "quadrupole_coupling_size_MHz": 28.7, "highest_NQR_line_MHz": 14.6}, "Cl3": {"Vzz_1e21_V_per_m2": 15.4, "asymmetry": 0.82, "isotope": "35Cl", "quadrupole_coupling_size_MHz": 30.4, "highest_NQR_line_MHz": 16.8}, "Cl4": {"Vzz_1e21_V_per_m2": -8.67, "asymmetry": 0.96, "isotope": "35Cl", "quadrupole_coupling_size_MHz": 17.1, "highest_NQR_line_MHz": 9.8}}}, "structure": {"cell": {"a": 5.941, "b": 6.392, "c": 8.021, "alpha": 72.65, "beta": 80.69, "gamma": 84.79}, "sites": [["Tl", "1a", 0, 0, 0], ["Cu", "2i", 0.4754, 0.5236, 0.8091], ["Ru", "1g", 0, 0.5, 0.5], ["Cl", "2i", 0.0776, 0.5169, 0.7759], ["Cl", "2i", 0.1628, 0.8301, 0.3676], ["Cl", "2i", 0.3516, 0.3077, 0.4628], ["Cl", "2i", 0.5117, 0.7723, 0.9576]], "relaxed_in": "r²SCAN+U+rVV10 (U = 3 eV on Cu)", "starting_structure": "a calculated one from the Alexandria database"}, "ground_state": {"method": "r²SCAN+U+rVV10", "program": "dft", "energy_above_hull_meV_per_atom": 47, "magnetic_order": "antiferromagnetic", "kind_of_order_is_decided_in_this_method": false}, "notes_on_the_results": {"notes": ["By Löwdin's projections, Cu's d orbitals hold 9.66 electrons, and dxy + dx²−y² − (dxz + dyz)/2 − dz² is −0.25, with z along the axis of Vzz. These counts move charge from anions to cations, so they compare only between sites with like neighbours, and to about 0.03 electron. A positive imbalance makes Vzz more positive, but uneven p orbitals, which aren't counted, often outweigh it.", "Where the asymmetry is near 1, Vzz's sign and axis say little.", "The remaining notes are on the crystal's structure and ground state.", "Started from a learned potential's guess instead, DFT relaxes the crystal into another form, with space group P-1 and 24.07 Å³ per atom, which is 4 meV per atom lower.", "The electrons with a U may settle in several states, and this is the lowest that a search found in this cell.", "The crystal has moments on Ru, which has no U, and in our tests on such compounds so narrow a gap in r²SCAN+U+rVV10 was typically a seventh of HSE06's."]}, "run_times": {"this_property": ["r²SCAN+U+rVV10 single point with electric field gradients (24 atoms, 168 k-points, spin-polarised): 6.2 min on 16 vCPUs (Intel Xeon).", "r²SCAN+U+rVV10 single point (24 atoms, 168 k-points, spin-polarised): 7.0 min on 16 vCPUs (Intel Xeon).", "Together these used 3.5 vCPU-hours."]}}